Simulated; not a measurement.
{"material": "amorphous Si₈₇Zr₁₃ oxynitride with 57% N", "nominal_atomic_percent": {"N": 34.7, "O": 26.18, "Si": 34.03, "Zr": 5.09}, "how_its_cells_were_made": "The learned potential PET-MAD-S 1.6 cooled 6 melts of about 98 atoms (starting temperature 3800 to 4100 K) at 83 to 91 K/ps, with its pressure corrected to DFT's, to 45% of their starting temperature, and then to 300 K in a few ps. VASP, in r²SCAN+rVV10 without spin, then relaxed each glass's atoms and volume at 0 K. Springs kept the hot anions from pairing. So fast a quench leaves more disorder than a real glass has, and the composition may really crystallise or unmix.", "cell": "Number 2 of 6. One cell's values scatter about the glass's.", "atoms_in_the_cell": {"N": 34, "O": 27, "Si": 34, "Zr": 5}, "structure": {"method": "A learned potential's quench, last relaxed in r²SCAN+rVV10 by our DFT code.", "cubic_cell_side_angstrom": 10.574, "positions_angstrom": {"N": [[1.73, 0.25, 7.25], [6.61, 5.34, 5.44], [3.77, 0.79, 0.23], [7.77, 5.11, 2.73], [9.58, 9.41, 7.48], [5.3, 4.75, 2.88], [6.73, 2.8, 4.23], [0.74, 1.45, 4.03], [6.17, 8.32, 5.5], [3.8, 8.0, 0.32], [4.66, 9.02, 2.91], [7.42, 9.33, 3.21], [3.04, 3.51, 3.98], [7.74, 7.19, 7.38], [8.89, 0.91, 5.25], [7.77, 3.09, 6.63], [3.37, 1.1, 2.99], [2.37, 9.5, 4.56], [10.17, 9.28, 4.31], [9.57, 3.18, 1.05], [1.29, 2.21, 1.23], [9.35, 0.56, 2.4], [1.86, 5.26, 7.53], [9.93, 4.34, 7.89], [5.42, 0.09, 5.01], [1.51, 8.08, 6.34], [8.59, 7.05, 4.61], [2.89, 2.8, 8.18], [3.96, 5.13, 9.55], [9.22, 1.34, 7.99], [6.68, 4.56, 0.32], [9.89, 0.63, 10.43], [0.0, 6.96, 8.49], [1.15, 4.55, 10.02]], "O": [[0.55, 5.02, 2.14], [3.02, 1.65, 5.61], [9.15, 5.4, 10.26], [9.25, 3.52, 4.41], [6.13, 9.34, 0.64], [7.1, 10.5, 6.98], [4.01, 9.31, 6.76], [6.4, 4.82, 8.16], [4.83, 0.83, 7.87], [3.6, 3.35, 1.34], [1.31, 7.24, 0.95], [2.87, 7.39, 8.56], [7.26, 0.71, 10.23], [9.24, 8.12, 2.02], [6.01, 6.98, 1.54], [5.12, 3.16, 6.59], [0.22, 5.34, 5.45], [2.17, 9.48, 1.94], [5.67, 6.88, 9.39], [5.36, 2.85, 9.29], [5.79, 9.07, 8.31], [8.26, 2.99, 9.45], [1.46, 9.28, 9.94], [3.01, 5.79, 2.32], [0.87, 2.86, 6.46], [8.16, 8.23, 9.53], [1.0, 7.08, 3.62]], "Si": [[1.02, 8.42, 4.66], [10.22, 1.52, 1.32], [5.64, 9.69, 6.57], [8.2, 2.46, 5.06], [2.53, 9.55, 6.29], [6.64, 4.48, 3.9], [6.47, 4.19, 6.68], [0.63, 3.78, 0.92], [3.19, 9.93, 3.14], [3.68, 4.32, 2.69], [6.77, 7.83, 8.67], [2.19, 8.58, 0.6], [1.53, 6.36, 2.26], [6.41, 5.45, 1.78], [10.04, 0.44, 4.0], [4.02, 6.88, 9.58], [2.22, 2.04, 4.06], [5.11, 8.32, 1.42], [8.82, 8.41, 3.63], [4.53, 2.39, 7.97], [7.26, 7.0, 5.7], [3.03, 1.79, 1.34], [5.59, 4.46, 9.55], [0.6, 4.45, 6.68], [8.6, 1.29, 9.6], [5.96, 9.31, 4.08], [9.15, 7.89, 8.11], [8.66, 0.14, 6.78], [10.39, 5.38, 9.19], [8.89, 3.05, 7.84], [8.35, 4.09, 0.25], [2.51, 4.37, 8.89], [2.07, 1.87, 6.92], [1.57, 6.98, 7.63]], "Zr": [[9.61, 5.34, 3.8], [8.21, 9.65, 1.28], [0.39, 10.35, 8.73], [5.27, 0.16, 9.81], [4.89, 1.95, 4.57]]}}, "density": {"method": "The volume that VASP's r²SCAN+rVV10 gave after the learned potential's quench.", "known_error": "It was 4% from the measured density (root mean square) in 45 oxide glasses and dense films.", "g_per_cm3": 3.26}, "thermal_conductivity": {"method": "Calculated by the harmonic theory of Allen and Feldman, in r²SCAN+rVV10 without spin, by our plane-wave PAW DFT code. That relaxed the cell's atoms again at its volume, to 0.003 eV/Å, and found its force constants by perturbation theory, at 500 eV and Γ. They were interpolated to 4×4×4 wavevectors, with the long-ranged forces of the Born charges. A mode's diffusivity sums its couplings to the others by the heat flux, and we gave that sum's delta function a Gaussian's standard deviation of 1.7 meV, which is four spacings of the lower half of the modes. The modes have Bose–Einstein statistics, and the structure is frozen at every temperature. Anharmonicity, the long free paths of sound waves, any electrons' heat and a film's interfaces are left out.", "known_error": "It usually reads low, and it failed its check on films. For about 55 bulk oxide glasses at room temperature, it gave a median 0.8 of the measured value, and 0.65 to 1.1 for eight in ten. About a quarter of those were measured as diffusivities, which we multiplied by our own heat capacities. For 19 oxide and nitride films the median was 0.8 too, but that range was 0.5 to 1.6, and it predicted the changes between one laboratory's films no better than assuming none. In–Zn and In–Ga–Zn oxides read 0.45 to 0.75, and no oxide of Hf or Zr could be checked. Other temperatures are nearly unchecked, and the cold values can be much lower still, as Si₃N₄'s was at 100 K.", "at_300_k_w_per_m_k": 1.11, "along_x_y_and_z_at_300_k_w_per_m_k": [1.12, 1.12, 1.09], "by_temperature_w_per_m_k": {"100 K": 0.44, "150 K": 0.683, "200 K": 0.867, "250 K": 1.01, "300 K": 1.11, "400 K": 1.25, "500 K": 1.34, "600 K": 1.4}}, "dielectric_response": {"method": "Perturbation theory in r²SCAN+rVV10 by our DFT code, on a shifted 2×2×2 mesh, with the ions' part from the harmonic modes at Γ. One soft mode can dominate that part in a cell.", "known_error": "These weren't themselves checked against measurements. In 356 oxide cells both constants were a median 2% above those of a method in VASP, whose static constant erred by about 25% against measured oxides. That one was 1.6 to 1.8 times too high for five of nine films with much La or Zr, and only 0.4 to 0.6 of the four highest measured constants, those of Nb₂O₅, SrTa₂O₆, LaLuO₃ and a bismuth borate.", "electronic_dielectric_constant": 3.7, "static_dielectric_constant": 8.91, "mean_born_charges_e": {"N": -2.41, "O": -2.06, "Si": 3.37, "Zr": 4.57}}, "run_times": ["r²SCAN+rVV10 relaxation, perturbation theory with a field and Allen–Feldman sums in our DFT code (100 atoms): 352 s on 16 vCPUs (AMD EPYC)."]}